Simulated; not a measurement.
{"formula": "Cs2TeCl6", "space_group": "Fm-3m", "property": "phonon spectrum", "method": {"name": "harmonic phonons by finite displacements in r²SCAN+rVV10", "program": "The DFT code for the forces and phonopy 4.13 for the interpolation, with our own scripts for the force constants and sums", "known_error": "In our tests of r²SCAN on insulators without moments, the highest optical frequency at Γ, without any longitudinal shift, was typically 1.3% from the measured one (91 crystals) and the entropy at 298 K 1.2% (62), with nine in ten within about 6 and 4%, but one soft polar mode was 30% too low."}, "notes": ["The force constants are from frozen waves at 6 distinct wavevectors, on a superlattice that is at least 20 Å across.", "The LO–TO splitting is from Born charges and ε∞ found by perturbation theory with r²SCAN.", "The optical frequencies at Γ are without the shift of the longitudinal modes.", "The sums over the modes are given whether or not the crystal survives to each temperature, and leave out anharmonicity and thermal expansion.", "An instability between the calculated wavevectors could be missed, as could a weak one to a uniform strain.", "The Debye temperature is that of a Debye spectrum with the same mean frequency, and can lie far from the usual one, which rests on the sound waves.", "The dispersion's lines are in the reciprocal axes of the conventional cell, and run from Γ up to the wave that doubles the primitive cell. A point with * is interpolated, which is least sure for the lowest branches, and can make a real mode imaginary. At ζ = 0 the longitudinal modes have their shift for that direction.", "The values leave out spin–orbit coupling.", "The remaining notes are on the crystal's structure and ground state.", "The gap of a halide in r²SCAN+rVV10 is typically 25 to 35% too narrow, by our tests.", "With spin–orbit coupling a gap in r²SCAN+rVV10 is usually too narrow, so it needn't be nearer the real one than the gap without."], "structure": {"cell": {"a": 10.37}, "sites": [["Cs", "8c", 0.25, 0.25, 0.25], ["Te", "4a", 0, 0, 0], ["Cl", "24e", 0.2462, 0, 0]], "relaxed_in": "r²SCAN+rVV10", "starting_structure": "a measured one from the Crystallography Open Database"}, "values": {"has_imaginary_modes": false, "highest_frequency_cm-1": 291, "optical_frequencies_at_gamma_cm-1": [52, 52, 52, 61, 61, 61, 65, 65, 65, 105, 105, 105, 125, 125, 125, 140, 140, 140, 237, 237, 241, 241, 241, 285], "highest_longitudinal_frequency_at_gamma_cm-1": 290, "frequencies_at_zone_boundary_cm-1": {"L": [29, 29, 46, 46, 52, 63, 63, 63, 66, 71, 77, 77, 100, 109, 109, 117, 117, 129, 136, 136, 141, 222, 222, 243, 243, 281, 291], "X": [40, 40, 45, 45, 51, 63, 63, 63, 65, 68, 85, 85, 107, 107, 109, 116, 120, 120, 131, 131, 145, 237, 240, 240, 252, 254, 279]}, "dispersion_cm-1": {"(ζ, 0, 0)": {"ζ = 0": [0, 0, 0, 52, 52, 52, 61, 61, 61, 65, 65, 75, 105, 105, 105, 125, 125, 126, 140, 140, 140, 237, 237, 241, 241, 285, 290], "ζ = 1/2": [26, 26, 40, 50, 50, 52, 62, 63, 63, 74, 74, 74, 106, 106, 107, 121, 123, 123, 136, 136, 143, 237, 241, 241, 241, 276, 283], "ζ = 1": [40, 40, 45, 45, 51, 63, 63, 63, 65, 68, 85, 85, 107, 107, 109, 116, 120, 120, 131, 131, 145, 237, 240, 240, 252, 254, 279]}, "(ζ, ζ, 0)": {"ζ = 0": [0, 0, 0, 52, 52, 52, 61, 61, 61, 65, 65, 75, 105, 105, 105, 125, 125, 126, 140, 140, 140, 237, 237, 241, 241, 285, 290], "ζ = 1/2": [28, 37, 46, 49, 49, 55, 61, 65, 71, 72, 75, 76, 103, 107, 111, 115, 121, 125, 136, 137, 138, 222, 239, 243, 243, 279, 282], "ζ = 1": [40, 40, 45, 45, 51, 63, 63, 63, 65, 68, 85, 85, 107, 107, 109, 116, 120, 120, 131, 131, 145, 237, 240, 240, 252, 254, 279]}, "(ζ, ζ, ζ)": {"ζ = 0": [0, 0, 0, 52, 52, 52, 61, 61, 61, 65, 65, 75, 105, 105, 105, 125, 125, 126, 140, 140, 140, 237, 237, 241, 241, 285, 290], "ζ = 1/4*": [20, 20, 37, 50, 50, 52, 63, 63, 66, 70, 70, 74, 103, 108, 108, 120, 120, 127, 138, 138, 141, 234, 234, 238, 238, 283, 291], "ζ = 1/2": [29, 29, 46, 46, 52, 63, 63, 63, 66, 71, 77, 77, 100, 109, 109, 117, 117, 129, 136, 136, 141, 222, 222, 243, 243, 281, 291]}}, "density_of_states": {"bin_width_cm-1": 20, "percent_of_modes": [1, 6, 14, 21, 2, 17, 14, 3, 0, 0, 0, 7, 8, 3, 4]}, "mean_frequency_cm-1": 122, "mean_frequency_by_element_cm-1": {"Cs": 53, "Te": 142, "Cl": 141}, "debye_temperature_of_the_mean_frequency_K": 233, "widest_gap_cm-1": 76, "branch_groups": [{"branches": 12, "range_cm-1": [0, 85], "kinetic_energy_percent": {"Cs": 49, "Cl": 39, "Te": 12}}, {"branches": 9, "range_cm-1": [100, 145], "kinetic_energy_percent": {"Cl": 96}}, {"branches": 6, "range_cm-1": [221, 291], "kinetic_energy_percent": {"Cl": 78, "Te": 21}}], "zero_point_energy_meV_per_atom": 22.6, "vibrational_free_energy_meV_per_atom": {"50 K": 21, "100 K": 14, "200 K": -15, "298 K": -55, "600 K": -221, "1000 K": -502}, "vibrational_entropy_J_per_K_mol_atoms": {"50 K": 8.6, "100 K": 19.6, "200 K": 34.3, "298 K": 43.7, "600 K": 60.8, "1000 K": 73.5}, "isochoric_heat_capacity_J_per_K_mol_atoms": {"50 K": 12.4, "100 K": 19.0, "200 K": 23.0, "298 K": 24.0, "600 K": 24.7, "1000 K": 24.9}, "isochoric_specific_heat_at_298_K_J_per_g_K": 0.356, "mean_on_site_force_constant_N_per_m": {"Cs": 25, "Te": 218, "Cl": 52}, "rms_displacement_along_one_axis_at_298_K_Å": {"Cs": 0.165, "Te": 0.129, "Cl": 0.166}, "rms_displacement_along_one_axis_at_0_K_Å": {"Cs": 0.051, "Te": 0.041, "Cl": 0.067}}, "measured": ["The measured highest Raman-active phonon that isn't an LO mode is 289 cm⁻¹, at room temperature, by Raman spectroscopy, on a single crystal (Folgueras et al., 2021).", "A measured frequency includes anharmonicity, which a harmonic one leaves out, and a mode that the measurement doesn't see can lie higher.", "Measured: highest zone-centre phonon 286 cm⁻¹ (powder, Raman)."], "ground_state": {"method": "r²SCAN+rVV10", "program": "dft", "energy_above_hull_meV_per_atom": 0, "magnetic_order": "none"}, "notes_on_the_results": {"notes": ["The zone's boundary is listed only where a wave doubles the cell. The softest mode there has 46% of its kinetic energy on Cs, 30% on Cl and 24% on Te, and moves the atoms mostly across the wavevector."]}, "run_times": {"this_property": ["r²SCAN+rVV10 single point, 5 runs (9 atoms, 4×4×4 k-mesh): 11 to 22 s each on 4 vCPUs (AMD EPYC), summing to 93 s.", "r²SCAN+rVV10 single point, 18 runs: from 7 s (18 atoms, 32 k-points) to 23 s (36 atoms, 16 k-points) on 16 vCPUs (AMD EPYC), summing to 4.8 min.", "r²SCAN DFPT permittivity and Born charges with their ground state (9 atoms, 4×4×4 k-mesh, further k-points of its own for the field's response): 19 s on 4 vCPUs (AMD EPYC).", "phonopy, phonon spectrum and thermal properties from given force constants (9 atoms): 2 s on 4 vCPUs (Intel Xeon).", "phonopy, phonon density of states from given force constants (9 atoms): 3 s on 4 vCPUs (Intel Xeon).", "phonopy, phonon dispersion from given force constants (9 atoms): 1 s on 4 vCPUs (Intel Xeon).", "Together these used 85 vCPU-minutes."]}}